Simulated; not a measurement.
{"formula": "Sr6YRh(BO3)6", "space_group": "R-3", "property": "point defect", "of": {"defect": "La on Sr's site"}, "method": {"name": "r²SCAN supercell at one k-point, searched from several starting structures in PBEsol, corrected for its size, and set against HSE06's band edges", "program": "VASP 6.6.1, with our DFT code for the band edges and the permittivity, and pydefect 0.10.1 for the correction"}, "notes": ["Charges from +1 to −1 were calculated, in a supercell of 128 atoms whose images lie 12.2 Å apart. There, at one mean-value k-point, away from Γ, VASP relaxed ten defect structures with PBEsol, and then, with r²SCAN, the best at each charge that the defect held. A relaxation stops, often at its first step in the second functional, once it is predicted to gain under 4 meV more in the first or 8 meV in the second, and that gain is counted. One that runs out of steps may have up to 50 meV left. The size correction (after Kumagai and Oba) uses a static permittivity of 10.1 to 10.3 by axis.", "Only the nearest neighbours are listed, so longer bonds may be left out.", "The remaining notes are on the crystal's structure and ground state.", "In our tests on compounds of Rh, Ir, Pd, Pt or Au with oxygen or a halogen, the gap in r²SCAN was typically 30 to 50% narrower than HSE06's, which may itself be too wide."], "caution": "Some of these results are doubtful; see the notes after them.", "values": {"stable_charges": null, "transition_levels": null, "formation_energy_with_fermi_level_at_valence_band_top_eV": null, "formation_energy_with_fermi_level_in_mid_gap_eV": null}, "structure": {"cell": {"a": 12.231, "c": 9.116}, "sites": [["Sr", "18f", 0.0427, 0.4708, 0.3034], ["Y", "3a", 0, 0, 0], ["Rh", "3b", 0, 0, 0.5], ["B", "18f", 0.0562, 0.1928, 0.2408], ["O", "18f", 0.0071, 0.2631, 0.1873], ["O", "18f", 0.0322, 0.8726, 0.1534], ["O", "18f", 0.0419, 0.1631, 0.3895]], "relaxed_in": "r²SCAN", "starting_structure": "a calculated one from the Materials Cloud three-dimensional crystals database, as copied in the data set Massive Atomic Diversity"}, "ground_state": {"method": "r²SCAN", "program": "our DFT code", "energy_above_hull_meV_per_atom": 0, "magnetic_order": "none"}, "notes_on_the_results": {"notes": ["The band edges are HSE06's, by our DFT code, 4.4 eV apart. Aligned by the mean electrostatic potential, HSE06's valence-band top lies 1.10 eV below r²SCAN's, and its conduction-band bottom 0.54 eV above r²SCAN's, whose gap is 2.75 eV with the supercell's settings. Unless it is said below, a deep level stays put while those edges move, so its depth changes by that edge's shift.", "The defect's levels aren't settled, since at a charge of 0 and −1 a run didn't finish or didn't settle.", "The study goes on without counting those runs of the defect, so none of the numbers below is settled. That leaves no calculated state at a charge of −1, though one there may be stable. It may lie far lower, so any formation energy below may be far too high, and any charge beyond those that were calculated is a guess. As the Fermi level rises through the gap, the defect's charge goes from +1 to 0. (+1/0) lies 2.97 eV above the valence-band top and 1.43 eV below the conduction-band bottom. A missing state could only deepen the donor level.", "At a charge of +1, it has 9 O at 2.50 to 2.83 Å and 3 B at 2.88 to 3.06 Å, where Sr had 9 O at 2.55 to 2.87 Å and 3 B at 2.91 to 3.06 Å. At a charge of 0, with one unpaired electron and 84% of the atoms' spin on one Rh, it has 9 O at 2.42 to 2.76 Å and 3 B at 2.89 to 3.04 Å, where Sr had 9 O at 2.55 to 2.87 Å and 3 B at 2.91 to 3.06 Å.", "Formation energy, not settled: 0.50 eV with the Fermi level in mid-gap (−1.69 eV at the valence-band top and 1.27 eV at the conduction-band bottom), under the conditions of growth that favour the defect most, with chemical potentials, counted from the elements at 0 K, of −7.05 eV for La and −4.91 eV for Sr, in equilibrium with elemental Rh, solid Sr₃(BO₃)₂ from the Materials Project, solid YBO₃ (structure by analogy) and solid LaBO₃ from the Materials Project. Where the energy is below zero, the defect would form until it had moved the Fermi level.", "At a charge of 0 the defect can capture a hole from the valence-band top, which frees 2.97 eV. Its luminescence isn't settled, since its levels aren't, so these numbers are only for information. The atoms then move, by 3.4 amu^½ Å in mass-weighted distance, and give 1.69 eV to phonons, so the emission peaks at 1.28 eV. Of that relaxation, 0.29 eV is the correction for the cell's size, mostly for the ions' polarisation beyond it. The motion and its forces are only those within the cell. By the forces that set off that motion, the phonons' mean energy is 56 meV, and so the Huang–Rhys factor is 30. That makes the band 0.73 eV wide at half its height in the cold, and 0.81 eV at 300 K. The two states' parabolas cross 0.24 eV up, which is the classical barrier to capture without light. Any error in HSE06's gap passes into these energies.", "At a charge of 0 and −1 at least one starting structure didn't settle, or rearranged the whole cell, and is left out. Where La has a partly filled d or f shell, its levels are less sure, since r²SCAN misplaces such a shell."], "on_the_method": {"known_error": "Twenty donors' levels were 0.15 eV from measured ones on average, but the seven deeper than 0.1 eV were 0.4 off and the worst 1.4; formation energies were 0.5 eV off for Schottky and Frenkel pairs, nearly all in halides, and a like calculation of neutral oxygen vacancies was 0.8 eV off."}}, "run_times": {"this_property": ["Our DFT code, r²SCAN single point (32 atoms, 3×3×3 k-mesh): 12 s on 4 vCPUs (AMD EPYC).", "Our DFT code, HSE06 single point with band energies (32 atoms, 3×3×3 k-mesh, bands at 2 k-points): 1.7 min on 16 vCPUs (AMD EPYC).", "Our DFT code, r²SCAN single point with band energies (32 atoms, 4×4×4 k-mesh, bands at 4 k-points): 8 s on 16 vCPUs (AMD EPYC).", "Our DFT code, r²SCAN DFPT Γ-point phonons, permittivity and Born charges with their ground state (32 atoms, 54 k-points, further k-points of its own for the field's response): 95 s on 16 vCPUs (AMD EPYC).", "pydefect, finite-size charge corrections, 6 runs: 2 to 3 s each on 4 vCPUs, summing to 15 s.", "Its runs, timed or not, include those on the perfect crystal, and any on an element, but not those behind its hull of competing phases."]}}